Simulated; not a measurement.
{"formula": "YbNiIn2", "space_group": "Cmcm", "property": "optical response and colour of a metal", "method": {"name": "r²SCAN", "program": "dft", "known_error": "In our tests on 21 metals, its reflectance near 633 nm missed the measured one by 4 percentage points in the median, but by 19 to 28 in copper, TiN and AuAl₂, and in an earlier test by 38 in VN."}, "notes": ["The spectrum is that of independent particles, without local fields or spin–orbit coupling. The free electrons' damping isn't calculated, but taken as 0.1 eV. The transitions between bands are smeared by 0.1 eV, and their lifetimes, which would smooth peaks and dips, are left out.", "A reflectance is a flat surface's at normal incidence, and the colour is that of its mirror reflection in daylight. They and ε are means over polarisations. The film is free-standing and has that mean ε, and the sunlight is AM1.5G. The sphere is far smaller than the wavelength, and a value for a range is a mean over photon energy. The dip is the lowest clear local minimum from 390 to 750 nm, and its place is only rough.", "Correlation, which makes the electrons of a narrow f band heavier, is left out, so the real plasma energies are probably lower. r²SCAN misplaces the f levels of Yb, so the transitions from or to them are unreliable.", "The lowest plasmon is taken as the first energy at which ε₁ rises through zero with an ε₂ under 2, or under 5 if that zero is sharp. The strongest peak of energy loss can lie far higher. Over 8 eV ε₁ often grazes zero, so the plasmon can be many eV wide, and another zero could have counted. Its energy hasn't been tested against measurement.", "The remaining notes are on the crystal's structure and ground state.", "r²SCAN binds trivalent Yb too weakly, by about 0.6 eV for each Yb atom beyond its usual error, and divalent YbCl₂ by 0.4, in our tests against measurement. It also puts Yb's filled 4f levels too high, which narrows the gap of a compound of divalent Yb or closes it."], "caution": "The crystal's structure or ground state is in some doubt; see the notes after the results.", "values": {"unscreened_plasma_energy_of_free_electrons_eV": 3.89, "least_unscreened_plasma_energy_over_polarisations_eV": 3.62, "polarisation_of_plasmon_and_onset": "along c", "lowest_plasmon_eV": 12.44, "interband_onset_eV": null, "reflectance_percent": {"450 nm": 51, "550 nm": 54, "633 nm": 49, "650 nm": 49}, "permittivity_at_633_nm": {"ε1": 2.4, "ε2": 18}, "dip_in_reflectance": {"wavelength_nm": 650, "reflectance_percent": 49}, "interband_ε2": {"0.5 eV": 97, "0.75 eV": 37, "1 eV": 27, "1.25 eV": 26, "1.5 eV": 19, "2 eV": 18, "3 eV": 14, "5 eV": 6.4}, "colour_CIELAB": {"L*": 78, "a*": -3, "b*": 1, "C*": 3}, "sunlight_absorbed_by_an_opaque_piece_percent": 41, "daylight_through_a_10_nm_film_percent": 24, "width_of_hyperbolic_range_eV": 0.0, "absorption_of_a_small_sphere_in_water_um2_per_um3": {"400 to 700 nm": 16, "700 to 1350 nm": 6.5}, "mean_interband_ε2_from_800_to_2500_nm": 36}, "structure": {"cell": {"a": 4.273, "b": 10.281, "c": 7.546}, "sites": [["Yb", "4c", 0, 0.0625, 0.25], ["Ni", "4c", 0, 0.7815, 0.25], ["In", "8f", 0, 0.352, 0.0517]], "relaxed_in": "r²SCAN", "starting_structure": "a measured one from the Crystallography Open Database"}, "ground_state": {"method": "r²SCAN", "program": "dft", "energy_above_hull_meV_per_atom": 0, "magnetic_order": "none"}, "notes_on_the_results": {"notes": ["The free electrons' plasma energy is 3.89 eV (4.0 along a, 3.6 along b and 4.1 along c). The plasmon is given for light polarised along c, where the crystal conducts best. That polarisation's ε₁ first rises through zero at 1.89 eV, but with an ε₂ of 12 that is too damped to count as a plasmon. The lowest zero that is sharp, or has little loss, is the plasmon at 12.44 eV.", "Up to 8 eV, the mean ε₂ of the transitions between bands has a local peak of 20 at 2.2 eV. For light polarised along c, the ε₂ of the transitions between bands is already over 1 at 0.3 eV, the lowest energy that is looked at, so no onset is given. A clear window, in which it stays under 1 just above the plasmon, is looked for only where the plasmon lies under 5 eV.", "At 633 nm, depending on the polarisation, it reflects 49% along a, 54% along b and 45% along c, a contrast of 9 points.", "The absorption of a small sphere of it in water has no strong, clear peak between 0.5 and 5 eV, but rises to 82 μm² per μm³ by 5 eV. The sphere's plasmon needs ε₁ near −3.5 and a small ε₂.", "From 2.12 eV to 3.09 eV, ε₁ is negative for one polarisation and positive for another, and that is the widest of several such stretches. But to count as hyperbolic it has to be larger in size than ε₂ in both, and no such range is 0.05 eV wide. Within that stretch it comes nearest at 2.76 eV, where ε is −1.5 + 12i along a, −6.2 + 16i along b and 2.7 + 15i along c.", "The remaining notes are on the crystal's structure and ground state.", "One structure of this formula that might lie lower, YbNiIn₂ (a second form in space group Cmcm, with 40 atoms in its primitive cell), went uncalculated, so the energy above the hull may be too low.", "Spin–orbit coupling takes the ground state's density of states at the Fermi level from 0.86 to 1.93 per eV per atom. So large a change may come from a sharp peak, and is then unreliable."]}, "run_times": {"this_property": ["r²SCAN single point with independent-particle optics (8 atoms, 400 k-points, 68 empty bands): 29 min on 4 vCPUs (AMD EPYC)."]}}